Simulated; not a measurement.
{"material": "amorphous Si₉₄Ca₆ oxynitride with 80% N", "family": "silicate glasses and oxynitrides", "design": {"base": "Si", "second": "Ca", "second_percent": 6, "third": null, "third_percent": 0, "fourth": null, "fourth_percent": 0, "nitrogen": 80}, "nominal_atomic_percent": {"Ca": 2.51, "N": 46.47, "O": 11.62, "Si": 39.4}, "method": "One cell of this glass, which learned potentials quenched from the melt and DFT then relaxed. One cell's values scatter about the glass's. Springs kept the hot anions from pairing. So fast a quench leaves more disorder than a real glass has, and the composition may really crystallise or unmix. VASP then calculated the cells in r²SCAN+rVV10 at one k-point, without spin. A learned potential proposes how the ions follow a strain or a field, and directions in which it slides are pinned. That can leave one cell's modulus a fifth too high. The moduli are Voigt's averages, an upper bound. Neighbours are counted within 1.32 times the cation's usual distance to its three nearest anions, and their means are over the cations. The mean bond length averages each kind of bond's median. The formation energy is from the elements' crystals and molecules, with no correction. The electrons' responses are plain r²SCAN's. The spectrum is of independent electrons on a finer mesh, with the empty bands raised by HSE06's shift. Tauc's line is fitted where α is 30,000 to 200,000 per cm, and no gap is given where it ends well below the cells' lowest transitions. The index is at 633 nm, from ε∞ in a finite field, with that spectrum's dispersion.", "check_against_measurements": {"summary": "Against measurements on dense films and bulk glasses of oxides and oxynitrides, this method's mean error, and its root-mean-square error in a change, were: density 1% low and 5% (45 cases); Young's modulus 18% low and 21% (29 cases); index 1% high and 3% (34 cases); dielectric constant κ 3% low and 37% (76 cases); Tauc gap 13% low and 23% (31 cases, and 1 with no value). Over amorphous materials of all sorts, they were 1% high and 2% for 50 bond lengths, and 1% high and 13% for 53 coordination numbers. No formation energy or thermal conductivity was compared.", "properties": {"density": {"bar": "met", "least_change_taken_as_resolved": "12%"}, "Young's modulus": {"bar": "missed, with an error in a change of 21% (23% among films), against a bar of 11% and 64% for predicting no change", "least_change_taken_as_resolved": "26%"}, "refractive index": {"bar": "missed, with an error in a change of 4.1% among films, against a bar of 3.5% and 19% for predicting no change", "least_change_taken_as_resolved": "7%"}, "dielectric constant κ": {"bar": "missed, with an error in a change of 37% (45% among films), against a bar of 15% and 90% for predicting no change", "least_change_taken_as_resolved": "45%"}, "Tauc gap": {"bar": "missed, with an error in a change of 23%, against a bar of 9% and 39% for predicting no change", "least_change_taken_as_resolved": "26%"}, "mean bond length": {"bar": "missed, with an error in a change of 2.7% among films, against a bar of 2% and 22% for predicting no change", "least_change_taken_as_resolved": "4%"}, "mean coordination number": {"bar": "missed, with an error in a change of 13% (15% among films), against a bar of 10% and 69% for predicting no change", "least_change_taken_as_resolved": "17%"}}}, "atoms_in_the_cell": {"Ca": 3, "N": 46, "O": 12, "Si": 39}, "density_g_per_cm3": 2.88, "youngs_modulus_gpa": 200.577, "mean_coordination": 4.071, "mean_bond_length_angstrom": 1.782, "formation_energy_ev_per_atom": -1.476, "static_dielectric_constant": 7.202, "refractive_index": 1.912, "tauc_gap_ev": 4.635, "bulk_modulus_gpa": 140.244, "shear_modulus_gpa": 79.491, "electronic_dielectric_constant": 3.564, "hse06_gap_between_levels_at_gamma_ev": 4.529, "failures": [], "structure_from_the_learned_potential": {"cubic_cell_side_angstrom": 10.58, "positions_angstrom": {"Ca": [[6.908, 2.274, 0.565], [7.896, 4.994, 7.021], [1.682, 5.458, 2.846]], "N": [[5.346, 7.731, 5.226], [4.734, 7.22, 2.033], [4.615, 5.289, 4.52], [4.917, 6.328, 9.651], [2.648, 5.651, 0.528], [9.738, 9.583, 2.787], [0.516, 1.113, 1.133], [9.312, 9.371, 7.416], [7.436, 9.084, 9.684], [9.125, 7.281, 3.301], [6.824, 8.65, 7.381], [5.634, 5.263, 7.165], [6.024, 3.501, 9.295], [5.191, 1.999, 1.992], [1.749, 10.212, 7.505], [7.742, 9.332, 4.886], [0.016, 9.783, 5.335], [4.629, 2.098, 4.599], [2.728, 8.071, 9.89], [4.331, 2.063, 7.462], [4.551, 9.138, 8.772], [2.845, 2.931, 0.705], [10.37, 0.785, 9.053], [1.541, 2.396, 7.948], [7.062, 9.022, 2.039], [3.528, 6.91, 7.117], [1.123, 7.497, 1.749], [0.638, 3.976, 9.923], [10.092, 1.705, 3.587], [4.812, 9.883, 3.411], [0.853, 7.696, 7.096], [8.758, 4.434, 4.456], [2.708, 8.839, 5.241], [10.471, 4.145, 2.175], [8.646, 0.429, 0.905], [4.404, 10.454, 6.026], [6.728, 1.873, 6.844], [0.521, 4.985, 7.342], [9.144, 3.206, 7.879], [2.885, 3.912, 6.039], [2.561, 0.437, 10.07], [9.009, 6.865, 8.516], [4.975, 4.777, 1.631], [9.264, 1.147, 5.937], [9.294, 8.102, 0.609], [3.349, 4.268, 8.802]], "O": [[3.158, 3.629, 3.175], [0.702, 3.851, 4.691], [1.755, 6.193, 5.154], [7.806, 6.734, 5.547], [2.867, 0.841, 2.413], [6.899, 6.012, 3.178], [9.109, 2.746, 0.18], [6.131, 0.699, 9.091], [9.005, 5.322, 0.235], [4.581, 9.626, 0.784], [1.819, 1.045, 5.237], [0.482, 6.675, 9.713]], "Si": [[9.851, 1.238, 10.512], [2.207, 1.329, 0.985], [6.9, 8.111, 5.775], [6.135, 9.641, 8.691], [4.398, 9.134, 4.898], [5.794, 2.161, 8.344], [1.414, 0.817, 8.719], [8.972, 10.03, 5.859], [4.356, 6.102, 0.703], [5.064, 4.816, 8.721], [0.128, 6.509, 8.014], [0.183, 0.9, 4.978], [0.195, 3.462, 8.301], [3.887, 3.68, 4.645], [3.529, 9.608, 10.092], [4.798, 6.191, 6.057], [5.332, 5.834, 2.998], [0.378, 9.318, 6.975], [8.412, 2.077, 6.967], [5.127, 1.435, 6.071], [4.402, 1.014, 3.092], [2.351, 4.165, 10.215], [8.255, 8.433, 8.305], [1.747, 7.094, 0.27], [3.959, 7.5, 8.731], [9.979, 3.549, 3.664], [5.306, 8.889, 2.054], [1.392, 4.723, 5.853], [9.93, 0.605, 2.256], [10.019, 4.049, 0.605], [10.195, 8.029, 2.132], [2.645, 10.414, 6.058], [3.036, 3.135, 7.563], [8.263, 8.829, 3.315], [8.276, 5.969, 4.042], [8.088, 9.365, 0.652], [9.393, 6.746, 10.223], [2.248, 7.456, 6.126], [4.126, 3.286, 1.805]]}}, "structure_relaxed_by_dft": {"cubic_cell_side_angstrom": 10.576, "positions_angstrom": {"Ca": [[6.892, 2.343, 0.587], [7.903, 4.993, 7.001], [1.693, 5.466, 2.855]], "N": [[5.343, 7.726, 5.211], [4.744, 7.216, 2.037], [4.621, 5.28, 4.518], [4.918, 6.329, 9.649], [2.648, 5.649, 0.53], [9.733, 9.584, 2.784], [0.508, 1.122, 1.13], [9.31, 9.36, 7.412], [7.427, 9.077, 9.685], [9.126, 7.283, 3.313], [6.815, 8.64, 7.383], [5.646, 5.271, 7.165], [6.028, 3.503, 9.288], [5.179, 1.99, 1.991], [1.743, 10.203, 7.502], [7.723, 9.341, 4.891], [0.016, 9.773, 5.322], [4.631, 2.093, 4.596], [2.726, 8.068, 9.889], [4.333, 2.062, 7.46], [4.544, 9.141, 8.766], [2.838, 2.925, 0.704], [10.343, 0.791, 9.044], [1.541, 2.391, 7.952], [7.055, 9.018, 2.043], [3.532, 6.904, 7.112], [1.121, 7.484, 1.754], [0.639, 3.978, 9.92], [10.093, 1.711, 3.584], [4.81, 9.878, 3.408], [0.854, 7.684, 7.094], [8.758, 4.421, 4.462], [2.703, 8.83, 5.236], [10.486, 4.164, 2.174], [8.633, 0.434, 0.909], [4.395, 10.447, 6.016], [6.728, 1.86, 6.837], [0.526, 4.975, 7.337], [9.139, 3.207, 7.872], [2.889, 3.902, 6.037], [2.542, 0.432, 10.067], [9.012, 6.865, 8.513], [4.972, 4.767, 1.626], [9.266, 1.148, 5.928], [9.293, 8.112, 0.605], [3.358, 4.263, 8.801]], "O": [[3.152, 3.625, 3.176], [0.706, 3.856, 4.684], [1.762, 6.186, 5.148], [7.797, 6.73, 5.539], [2.857, 0.825, 2.413], [6.907, 5.981, 3.167], [9.102, 2.758, 0.184], [6.134, 0.699, 9.093], [9.005, 5.334, 0.245], [4.577, 9.619, 0.778], [1.816, 1.051, 5.245], [0.489, 6.664, 9.715]], "Si": [[9.832, 1.241, 10.508], [2.198, 1.327, 0.986], [6.89, 8.108, 5.774], [6.129, 9.637, 8.69], [4.391, 9.128, 4.892], [5.799, 2.157, 8.341], [1.396, 0.81, 8.713], [8.969, 10.023, 5.858], [4.358, 6.102, 0.704], [5.067, 4.82, 8.715], [0.129, 6.501, 8.008], [0.182, 0.894, 4.971], [0.197, 3.453, 8.3], [3.891, 3.674, 4.645], [3.52, 9.607, 10.082], [4.803, 6.187, 6.051], [5.333, 5.826, 2.994], [0.378, 9.305, 6.963], [8.411, 2.076, 6.953], [5.121, 1.428, 6.069], [4.393, 1.003, 3.092], [2.355, 4.163, 10.209], [8.248, 8.429, 8.303], [1.751, 7.091, 0.274], [3.96, 7.499, 8.725], [9.987, 3.546, 3.658], [5.302, 8.89, 2.053], [1.4, 4.716, 5.851], [9.918, 0.612, 2.254], [10.021, 4.057, 0.603], [10.189, 8.027, 2.135], [2.641, 10.405, 6.055], [3.035, 3.13, 7.566], [8.255, 8.834, 3.324], [8.283, 5.961, 4.037], [8.077, 9.367, 0.657], [9.386, 6.756, 10.218], [2.248, 7.449, 6.124], [4.115, 3.279, 1.805]]}}, "run_times": ["melt and quench on the learned potential PET-MAD-S 1.6 (with VASP's single points, to correct its pressure), 6 runs (98 to 103 atoms): 4,999 to 7,793 s each on 4 vCPUs (AMD EPYC).", "r²SCAN+rVV10 relaxation in VASP, 6 runs (98 to 103 atoms): 241 to 772 s each on 16 vCPUs (AMD EPYC).", "r²SCAN response to a field in VASP, 4 runs (98 to 100 atoms): 613 to 968 s each on 16 vCPUs (AMD EPYC, Intel Xeon).", "r²SCAN+rVV10 force constants in VASP, 4 runs (98 to 100 atoms): 445 to 828 s each on 16 vCPUs (AMD EPYC).", "r²SCAN+rVV10 elastic constants in VASP, 6 runs (98 to 103 atoms): 510 to 943 s each on 16 vCPUs (AMD EPYC, Intel Xeon).", "HSE06 levels in VASP, 4 runs (98 to 100 atoms): 63 to 172 s each on 16 vCPUs (AMD EPYC).", "r²SCAN optical spectrum in VASP, 4 runs (98 to 100 atoms): 349 to 808 s each on 16 vCPUs (AMD EPYC)."]}